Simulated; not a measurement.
{"film": "amorphous In–Zn oxide (In:Zn = 1:5)", "defect": "none", "method": "Plane-wave PAW DFT in VASP 6.6.1, with the potentials In_d, Ga_d_GW, Zn, O and H, at 450 eV, in a periodic amorphous cell of about 72 metal atoms, made self-consistent at the one k-point (¼, ¼, ¼). Each run begins with a rough one in PBEsol, which in a charged cell gives a BRMIX warning, as it starts from neutral atoms. Every run is a single point at a structure that r²SCAN relaxed in our DFT code, in a cell that a learned potential had quenched. r²SCAN and LAK are meta-GGAs, and HSE06 is a screened hybrid. A shift is a core electron's binding energy, as XPS sees it, less its element's mean in the perfect cell. An initial-state shift has no hole, and is that of the depth of r²SCAN's 1s level, for the metals too. A shift with the hole comes from the cost in total energy of taking an electron from one atom's O 1s, In 3d, Ga 2p or Zn 2p shell and out of the cell, while the valence electrons relax, without spin, and the atoms and the other core electrons are held. That cost less the 1s level's depth is set against its mean over eight O, or two atoms of that metal, drawn at random from the perfect cell, and the difference is added to the initial-state shift. So a cell's drawn atoms of one element have the same mean shift in every method, and the methods' agreement on the metals is partly by construction. The crystals were relaxed in r²SCAN in VASP, and then run likewise. In, Ga and Zn count as bonded to O within 2.65, 2.35 and 2.5 Å, and to H within 2.45, 2.2 and 2.25, and H to O within 1.3.", "film's_making": "The film is modelled by 6 cubic, periodic and stoichiometric cells of 150 atoms, with no surface and no hydrogen of their own. A learned potential cooled each from a melt, at 30 K/ps from 1,900 to 700 K, at no pressure. Most compositions were cooled more slowly, but those like this one then tend to crystallise. 2 more of this film's cells were dropped for beginning to crystallise. r²SCAN relaxed the cells to zero pressure, though a cube keeps a shear stress of about 1 GPa, and aged them: it put a vacancy (neutral, and +2) or a proton at each O, or a hydride beside each metal atom, relaxed, undid that and relaxed again, and kept any form that was over 0.04 eV lower with no O–O or metal–metal bond. A wider search can still find lower ones. A sputtered or ALD film isn't made so, and its structure may differ.", "known_errors": "An initial-state shift can have the wrong sign beside a defect: in our first 450 or so defects, r²SCAN's hole added 0.4 to 1.0 eV at a hydroxyl, and took 0.3 to 1.0 eV from a metal with trapped electrons, 0.2 ± 0.1 from a hydride's metal and 0.1 ± 0.2 from an O beside a vacancy. Beside a charged defect that was alone, with no free carriers, the shifts would be roughly 0.2 eV higher for each positive charge and lower for each negative one, which can be 100% of them, and that isn't added. The few drawn atoms leave the zero of the shifts with a hole unsure by about 0.04 eV, or 8% of a shift of 0.5 eV. In five defects' cells, a cutoff of 600 eV or four k-points moved r²SCAN's shifts by at most 0.01 eV, or 2% of their mean size. Between gases, such shifts were within about 5% of those of PySCF with all electrons, though each metal had only two or three gases. No larger cell was tried, and no second code has repeated a film.", "lab_check": "Against hydroxyls' measured O 1s shifts in eight crystalline hydroxides and oxyhydroxides, r²SCAN's were 14% (0.16 eV) off on average, mostly too small, which passes our bar of 25%. LAK's and HSE06's were 12% off. In amorphous InGaZnO₄, ZnGa₂O₄ and ZnAl₂O₄, seven separations of O 1s from a metal's line, less the same in that metal's own oxide, were 92% (0.23 eV) off in r²SCAN, which misses that bar, though the sources themselves scatter by 0.1 to 0.3 eV. The shifts of metal–metal bonds in GaSe and InSe had the right sign and were 33% too small, but are too few for a test. No shift at a vacancy or a hydride was checked.", "summary_of": "XPS shifts", "density_g/cm³": 5.92, "cells": 6, "the In 3d shift of an atom drawn at random, with the hole, in eV": {"values": 12, "mean": {"r²SCAN": -0.19, "LAK": -0.19, "HSE06": -0.19}, "standard_deviation": {"r²SCAN": 0.27, "LAK": 0.28, "HSE06": 0.29}, "least": {"r²SCAN": -0.56, "LAK": -0.57, "HSE06": -0.58}, "most": {"r²SCAN": 0.36, "LAK": 0.34, "HSE06": 0.39}, "mean_by_the_atom's_neighbours,_or_for_a_hydroxyl's_H_by_its_O's": {"5 O (4 values)": {"r²SCAN": -0.24, "LAK": -0.24, "HSE06": -0.23}, "6 O (6 values)": {"r²SCAN": -0.31, "LAK": -0.31, "HSE06": -0.32}}}, "the O 1s shift of an atom drawn at random, with the hole, in eV": {"values": 48, "mean": {"r²SCAN": -0.09, "LAK": -0.09, "HSE06": -0.09}, "standard_deviation": {"r²SCAN": 0.29, "LAK": 0.3, "HSE06": 0.3}, "least": {"r²SCAN": -0.64, "LAK": -0.68, "HSE06": -0.66}, "most": {"r²SCAN": 0.65, "LAK": 0.66, "HSE06": 0.68}, "mean_by_the_atom's_neighbours,_or_for_a_hydroxyl's_H_by_its_O's": {"In2Zn2 (6 values)": {"r²SCAN": -0.2, "LAK": -0.19, "HSE06": -0.18}, "InZn2 (4 values)": {"r²SCAN": -0.4, "LAK": -0.4, "HSE06": -0.41}, "InZn3 (20 values)": {"r²SCAN": -0.02, "LAK": -0.02, "HSE06": -0.01}, "Zn4 (16 values)": {"r²SCAN": 0.01, "LAK": 0.0, "HSE06": -0.01}}}, "the Zn 2p shift of an atom drawn at random, with the hole, in eV": {"values": 12, "mean": {"r²SCAN": -0.01, "LAK": -0.01, "HSE06": -0.01}, "standard_deviation": {"r²SCAN": 0.16, "LAK": 0.17, "HSE06": 0.17}, "least": {"r²SCAN": -0.21, "LAK": -0.24, "HSE06": -0.22}, "most": {"r²SCAN": 0.25, "LAK": 0.27, "HSE06": 0.27}}, "the binding energy of O 1s less In 3d's, less the same in crystalline In₂O₃, in eV": {"values": 6, "mean": {"r²SCAN": -0.02, "LAK": -0.05, "HSE06": -0.07}, "standard_deviation": {"r²SCAN": 0.07, "LAK": 0.07, "HSE06": 0.06}, "least": {"r²SCAN": -0.11, "LAK": -0.13, "HSE06": -0.16}, "most": {"r²SCAN": 0.07, "LAK": 0.04, "HSE06": 0.01}}, "the binding energy of O 1s less Zn 2p's, less the same in crystalline ZnO, in eV": {"values": 6, "mean": {"r²SCAN": -0.44, "LAK": -0.44, "HSE06": -0.42}, "standard_deviation": {"r²SCAN": 0.07, "LAK": 0.08, "HSE06": 0.07}, "least": {"r²SCAN": -0.57, "LAK": -0.57, "HSE06": -0.54}, "most": {"r²SCAN": -0.37, "LAK": -0.35, "HSE06": -0.35}}}